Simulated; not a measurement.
{"formula": "NH4V(NH3)O(PO4)", "space_group": "P2_1", "property": "refractive index and optical absorption", "method": {"name": "r²SCAN+U+rVV10 by independent particles, moved to HSE06's gap, without excitons, local fields, phonons or spin–orbit coupling", "program": "dft", "known_error": "We have no test on magnets, and in our tests on 54 other crystals with direct gaps over 1.2 eV, it missed the refractive index measured below the gap by 3% on average."}, "notes": ["In a magnet one shift for all transitions is crude, and those within an ion's own shell, which colour many such crystals, are missing. Local fields would lower the index and the absorption most for light polarised perpendicular to its chains.", "The onsets share the error of HSE06's gap. In our tests on seven magnetic oxides of Ti or V, HSE06's gap was 0.9 to 2.2 eV wider than the measured one.", "Coordinates of k are in the reciprocal axes of the conventional cell.", "The remaining notes are on the crystal's structure and ground state.", "r²SCAN+U+rVV10 can choose the wrong magnetic order, or give one to a crystal that really has none.", "A U can give moments to a compound with one d electron that really has none, as it does the metal SrVO₃, and VO₂, whose ions really pair."], "caution": "The crystal's structure or ground state is in some doubt; see the notes after the results.", "values": {"refractive_index_at_long_wavelengths": 1.69, "electronic_permittivity": 2.84, "refractive_index_at_589_nm": 1.71, "refractive_index_at_589_nm_by_polarisation": {"at 29° from c": 1.65, "along b": 1.69, "at 29° from a": 1.78}, "birefringence_at_long_wavelengths": 0.121, "birefringence_at_589_nm": 0.13, "abbe_number": 50, "onset_of_direct_absorption_at_1_per_μm_eV": 4.29, "onset_above_band_gap_eV": 0.06, "onset_of_direct_absorption_at_10_per_μm_eV": 6.02, "direct_absorption_at_589_nm_per_μm": 0, "efficiency_of_an_ideal_solar_cell_0.5_μm_thick_by_direct_absorption_percent": 0.0}, "structure": {"cell": {"a": 6.727, "b": 4.869, "c": 8.317, "beta": 90.2}, "sites": [["V", "2a", 0.1472, 0, 0.3364], ["P", "2a", 0.1293, 0.9547, 0.7242], ["O", "2a", 0.0323, 0.2818, 0.1894], ["O", "2a", 0.0782, 0.2606, 0.7258], ["O", "2a", 0.1215, 0.8321, 0.5499], ["O", "2a", 0.3283, 0.8575, 0.245], ["O", "2a", 0.3334, 0.9151, 0.7991], ["N", "2a", 0.3351, 0.3103, 0.4396], ["N", "2a", 0.3333, 0.4347, 0.9837], ["H", "2a", 0.2052, 0.4074, 0.0502], ["H", "2a", 0.2607, 0.4808, 0.4775], ["H", "2a", 0.3243, 0.6134, 0.9163], ["H", "2a", 0.3479, 0.2727, 0.9058], ["H", "2a", 0.437, 0.3674, 0.3546], ["H", "2a", 0.4135, 0.2435, 0.537], ["H", "2a", 0.4523, 0.4432, 0.0611]], "relaxed_in": "r²SCAN+U+rVV10 (U = 1 eV on V)", "starting_structure": "a calculated one from the Materials Project"}, "ground_state": {"method": "r²SCAN+U+rVV10", "program": "dft", "energy_above_hull_meV_per_atom": 0, "magnetic_order": "ferromagnetic", "kind_of_order_is_decided_in_this_method": false}, "notes_on_the_results": {"notes": ["Every transition is moved up by 1.68 eV, which makes the least direct gap 4.24 eV, as in HSE06. The band gap in HSE06 is 4.22 eV, and without phonons nothing is absorbed between the two.", "The transition across r²SCAN+U+rVV10's least direct gap, at a point near k = (0, 0.23, 0.5), is forbidden or nearly so: its Kane energy 2|p|²/m is under 0.01 eV. No transition at that point up to 3.0 eV higher has a mean Kane energy of 1 eV.", "The polarisations' onsets lie close together: their spread, from where one reaches 1 per μm to where all do, is 0.08 eV.", "Up to 11 eV, the mean ε₂, smoothed by 0.1 eV, has 5 peaks, of which the lowest in energy and the most prominent are 0.43 at 6.1 eV, 3.2 at 8.0 eV, 2.9 at 8.5 eV and 2.4 at 9.2 eV.", "The remaining notes are on the crystal's structure and ground state.", "The magnetic order is undecided, since the lowest states are too close to rank with confidence."]}, "run_times": {"this_property": ["HSE06 single point with band energies (32 atoms, 45 k-points, bands at 9 k-points, spin-polarised): 89 s on 16 vCPUs (AMD EPYC).", "r²SCAN+U+rVV10 single point with independent-particle optics, 2 runs (32 atoms, 168 k-points, spin-polarised): 84 s (1 k-point for the optics, 54 empty bands) and 14 min (82 empty bands, k·p interpolation between the k-points) on 16 vCPUs (AMD EPYC).", "Together these used 4.4 vCPU-hours."]}}